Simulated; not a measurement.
{"formula": "Sc3FeGe3", "space_group": "C2/m", "property": "orbital make-up of the electronic states", "method": {"name": "r²SCAN, with Löwdin's projections of the states", "program": "our DFT code", "known_error": "In our tests on 61 crystals, our DFT code and VASP agreed within 0.05 eV on a centre and 1 point on a share nine times in ten, but another choice of orbitals often changes a share by 10 to 60% of itself, and typically moves a centre by 0.1 eV, or by 0.3 for an early metal's d and 0.7 for a metal's p."}, "notes": ["Our DFT code projects the states on free atoms' orbitals, made orthogonal by Löwdin's method, and our own script averages over energy, so counts and shares are approximate.", "A shell's centre is the mean energy of the middle 80% of its filled states, over all its element's atoms, and its marks are the means around their 10% and 90% points. Its count includes its share of the bonds, so a formally empty shell has one too.", "Energies are from the Fermi level, and states are counted down to −12 eV, or −17 for Sc 3d, Ge 4s and Ge 4p. A shell may have gaps between its marks, so its centre is a mean and needn't be a level. Weight in a distant band can pull a mark far out, and the centre too.", "Densities of states are of both spins, and are converged to about 5%, except beside narrow peaks and in dips. Those at the Fermi level are averaged over about 0.1 eV, so beside a steep edge they take in its tail.", "The rest of the states lies in shells that aren't named, such as most elements' outer s, or in no orbital, as between the atoms. Most metals' empty p shells aren't projected on, so their neighbours' counts and shares take in part of that weight.", "The d shell of Sc is wide enough to take in part of the neighbours' states, so its weight in the filled states and at the Fermi level can be too high.", "The remaining notes are on the crystal's structure and ground state.", "r²SCAN puts the magnetic metals Cr, Fe and Co too low in energy beside many of their compounds, so one that has been made can seem unstable, most of all where that element is among its competing phases.", "r²SCAN can give a metal moments that are too large, or that the real one lacks, and can choose the wrong order."], "caution": "The crystal's structure or ground state is in some doubt; see the notes after the results.", "values": {"filled_shells": {"Sc 3d": {"electrons_per_atom": 1.9, "centre_eV": -1.77, "lower_mark_eV": -6.0, "upper_mark_eV": -0.2}, "Fe 3d": {"electrons_per_atom": 6.8, "centre_eV": -2.33, "lower_mark_eV": -4.0, "upper_mark_eV": -0.5}, "Ge 4s": {"electrons_per_atom": 1.4, "centre_eV": -9.0, "lower_mark_eV": -10.8, "upper_mark_eV": -5.2}, "Ge 4p": {"electrons_per_atom": 3.2, "centre_eV": -3.0, "lower_mark_eV": -6.0, "upper_mark_eV": -1.1}}, "states_at_the_fermi_level_per_eV_per_atom": 0.44, "mean_states_per_eV_per_atom_in_ranges_from_the_fermi_level": {"−1.5 to 0 eV": 0.63, "−0.3 to 0 eV": 0.71, "0 to 0.3 eV": 0.39, "0 to 1.5 eV": 0.56}, "shares_at_the_fermi_level_percent": {"Sc 3d": 55, "Fe 3d": 24, "Ge 4p": 14, "Ge 4s": 1, "the rest": 6}, "states_at_the_fermi_level_per_eV_per_atom_of_its_element": {"Sc 3d": 0.57, "Fe 3d": 0.73, "Ge 4s": 0.009, "Ge 4p": 0.15}}, "structure": {"cell": {"a": 10.117, "b": 4.032, "c": 13.139, "beta": 110.29}, "sites": [["Sc", "4i", 0.0267, 0, 0.3793], ["Sc", "4i", 0.0974, 0, 0.9207], ["Sc", "4i", 0.2425, 0, 0.2263], ["Fe", "4i", 0.2602, 0, 0.5926], ["Ge", "4i", 0.3641, 0, 0.4509], ["Ge", "4i", 0.3717, 0, 0.9254], ["Ge", "4i", 0.4631, 0, 0.7627]], "relaxed_in": "r²SCAN", "starting_structure": "a calculated one from the Alexandria database"}, "ground_state": {"method": "r²SCAN", "program": "our DFT code", "energy_above_hull_meV_per_atom": 27, "magnetic_order": "antiferromagnetic"}, "notes_on_the_results": {"notes": ["Within 1.5 eV of the Fermi level the density of states, per eV and atom and averaged over about 0.1 eV, is highest (0.77) at −0.20 eV. Within 1.5 eV of the Fermi level it is lowest (0.35) at +0.10 eV.", "The remaining notes are on the crystal's structure and ground state.", "In its magnetic order, a distortion shifts atoms by up to 0.03 Å, which is averaged out in the structure that is given."]}, "run_times": {"this_property": ["Our DFT code, r²SCAN single point with density of states (28 atoms, 105 k-points, 702-point k-mesh for the density of states, spin-polarised): 11 min on 16 vCPUs (AMD EPYC)."]}}